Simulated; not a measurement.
{"formula": "Zn2Sn2Sb3As", "space_group": "C2", "property": "dielectric response", "method": {"name": "r²SCAN perturbation theory for the field, and r²SCAN+rVV10 finite displacements for the vibrations, at 0 K", "program": "dft", "known_error": "In our tests against measurements, in r²SCAN, electronic permittivities were typically 5% off (81 crystals)."}, "notes": ["The remaining notes are on the crystal's structure and ground state.", "With spin–orbit coupling a gap in r²SCAN+rVV10 is usually too narrow, so it needn't be nearer the real one than the gap without."], "caution": "Some of these results are doubtful; see the notes after them.", "structure": {"cell": {"a": 13.814, "b": 6.173, "c": 6.169, "beta": 116.41}, "sites": [["Zn", "4c", 0.1188, 0, 0.8542], ["Sn", "4c", 0.1221, 0.5256, 0.3826], ["Sb", "2a", 0, 0.2395, 0], ["Sb", "4c", 0.2496, 0.2633, 0.7794], ["As", "2b", 0, 0.7847, 0.5]], "relaxed_in": "r²SCAN+rVV10", "starting_structure": "a calculated one from the Open Quantum Materials Database"}, "values": {"static_permittivity": null, "electronic_permittivity": null, "ionic_permittivity": null, "refractive_index": null, "principal_refractive_indices": null, "birefringence": null, "reflectance_below_the_gap": null, "electronic_polarisability_Å3_per_formula_unit": null, "static_permittivity_tensor": null, "electronic_permittivity_tensor": null, "born_charges_e": null, "infrared_active_frequencies_cm-1": null, "permittivity_that_each_adds": null, "other_optical_frequencies_cm-1": null, "highest_polar_longitudinal_frequency_cm-1": null}, "ground_state": {"method": "r²SCAN+rVV10", "program": "dft", "energy_above_hull_meV_per_atom": 11, "magnetic_order": "none"}, "notes_on_the_results": {"notes": ["The numbers that follow are only as calculated, and are too unsure to count as results. In r²SCAN+rVV10 the least direct gap is only 0.14 eV, which is too small for us to rely on the response to a field.", "Electronic permittivity ε∞, with the ions held: 17.20 along b, and from 15.69 to 19.03 in the plane of a and c, with a mean of 17.31. Well below the gap and above the vibrations, the mean gives a refractive index of 4.160, and the birefringence is 0.402. The least direct gap is only 0.14 eV in r²SCAN, whose gaps are usually too narrow, so the electronic permittivity and the figures that follow from it may be too large. In our tests r²SCAN's ε∞ was 7% above measurement in GaAs, but 29% in Cu₂O, whose band edge has d states.", "Born charges in e, as means over directions: Zn +1.71, Sn +1.87, Sb1 −1.59 (principal values −2.19, −1.59 and −0.98), Sb2 −1.63 (principal values −2.20, −1.43 and −1.28), As −2.31.", "Static permittivity, with the ions free and the cell held: 18.6 along b, and from 17.2 to 20.7 in the plane of a and c, with a mean of 18.8. Of the 1.51 that the ions add to the mean permittivity, 0.27 comes from the vibration at 228 cm⁻¹ (kinetic energy 50% As and 44% Zn), 0.25 from that at 213 cm⁻¹ (61% As and 35% Sn) and 0.23 from that at 195 cm⁻¹ (43% Sb, 37% Zn and 16% Sn). The lowest vibration that adds 0.1 or more is at 192 cm⁻¹ (43% Sb, 32% Zn and 21% Sn), and adds 0.11. The polar vibrations' mean frequency, weighted by what each adds and taken over inverse squares, is 193 cm⁻¹. That leaves out those under 74 cm⁻¹, which together add only 0.07.", "Optical vibrations at Γ, without the longitudinal shift, run from 50 to 228 cm⁻¹, and number 21. The lowest optical vibration's kinetic energy is 42% Sb, 28% Sn and 23% Zn, and the highest one's 50% As and 44% Zn. With the field that a long polar wave brings, the highest frequency in any direction is 235 cm⁻¹.", "Spin–orbit coupling closes the gap in r²SCAN+rVV10, so these values, which leave it out, may be far off.", "The remaining notes are on the crystal's structure and ground state.", "In r²SCAN+rVV10, a gap as narrow as this crystal's is often half the real one, or less."]}, "run_times": {"this_property": ["r²SCAN+rVV10 finite-difference Γ-point phonons with their ground state (8 atoms, 180 k-points): 2.6 min on 16 vCPUs (AMD EPYC).", "r²SCAN DFPT permittivity and Born charges with their ground state (8 atoms, 180 k-points, 600-point k-mesh for the density and further k-points of its own for the field's response): 6.0 min on 16 vCPUs (AMD EPYC).", "Together these used 2.3 vCPU-hours."]}}